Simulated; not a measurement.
{"formula": "Ac2CuUS6", "space_group": "C2/m", "property": "magnetic ground state among collinear orders", "method": {"name": "r²SCAN", "program": "dft", "known_error": "On compounds of Ce, Yb and the actinides in our tests, it told rightly whether a magnet has a net moment or is an antiferromagnet in 29 of 41, and gave moments to 30 of 43 that have no magnetic order."}, "notes": ["The moments are spins alone, and a site's is that within a sphere whose radius is about 0.4 of its atom's shortest bond.", "A label such as S1 counts that element's sites, in the structure's order.", "The values with spin–orbit coupling rest on a further run, with no atom moved and the spins started along c. All the others leave it out. A small change in an actinide's spin doesn't show that the coupling matters little.", "A partly filled 5f shell has several states in r²SCAN, and a calculation can end in one that is up to 0.1 eV per atom above the lowest, with another gap and another ranking of the magnetic orders.", "The moments on uranium are the spins alone, without the orbital moment, which opposes the spin and is usually as large or larger. The real moments on uranium, and their order, may be quite different, or they may vanish.", "r²SCAN puts the filled 5f levels of uranium too high and the empty ones too low, so the real gap may be much wider than r²SCAN's."], "caution": "Some of these results are doubtful; see the notes after them.", "structure": {"cell": {"a": 12.024, "b": 6.797, "c": 7.08, "beta": 123.31}, "sites": [["Cu", "2a", 0, 0, 0], ["Ac", "4i", 0.2614, 0, 0.7839], ["U", "2d", 0, 0.5, 0.5], ["S", "4i", 0.249, 0, 0.3534], ["S", "8j", 0.056, 0.2425, 0.8132]], "relaxed_in": "r²SCAN", "starting_structure": "a calculated one from the Alexandria database"}, "values": {"magnetic_order": "antiferromagnetic", "kind_of_order_is_decided_in_this_method": true, "net_moment_μB_per_formula_unit": 0.0, "site_moments_μB": {"U": [1.29, -1.29], "S1": [0.04, -0.04], "S2": [0.03, -0.03]}, "with_spin_orbit": {"sizes_of_spin_moments_μB": {"U": 1.17}}, "without_it_on_the_same_k_points": {"sizes_of_spin_moments_μB": {"U": 1.29}}, "list_of_orders": [{"order": "the ground state's order (spins opposed in all of the U–U pairs at 6.80 Å, half at 6.91 Å and all at 7.08 Å)", "energy_meV_per_magnetic_atom": -14.5}, {"order": "spins opposed in all of the U–U pairs at 6.80 Å, half at 6.91 Å and none at 7.08 Å", "energy_meV_per_magnetic_atom": -10.6}, {"order": "spins opposed in none of the U–U pairs at 6.80 Å, none at 6.91 Å and all at 7.08 Å", "energy_meV_per_magnetic_atom": -6.1}, {"order": "spins opposed in none of the U–U pairs at 6.80 Å, all at 6.91 Å and all at 7.08 Å", "energy_meV_per_magnetic_atom": -5.0}, {"order": "parallel spins", "energy_meV_per_magnetic_atom": 0}]}, "ground_state": {"method": "r²SCAN", "program": "dft", "energy_above_hull_meV_per_atom": 101}, "notes_on_the_results": {"notes": ["By their coarse meshes of k-points, the list's energies can be several meV off.", "Spins are opposed in all of the U–U pairs at 6.80 Å and in half at 6.91 Å. The spins form alternating (1 1 −1) layers, 4.9 Å apart. With its spins parallel, the net moment is 1.00 μB per formula unit, which counts the spin outside the spheres too.", "This is the lowest state found from seven collinear starts. The list's distances and energies, per U, are from rougher runs with fewer k-points, on the structure relaxed from parallel spins. With the full k-points, and relaxed only where that promised a gain, this state lies 14.5 meV per U below parallel spins. Relaxing this order promised next to no gain, so its structure is the one to which the parallel start relaxed. The list leaves out further states, from −3.1 up."]}}